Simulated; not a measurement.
{"formula": "La3Cu4Ge4", "space_group": "Immm", "property": "optical response and colour of a metal", "method": {"name": "r²SCAN", "program": "dft", "known_error": "In our tests on 21 metals, its reflectance near 633 nm missed the measured one by 4 percentage points in the median, but by 19 to 28 in copper, TiN and AuAl₂, and in an earlier test by 38 in VN."}, "notes": ["The spectrum is that of independent particles, without local fields or spin–orbit coupling. The free electrons' damping isn't calculated, but taken as 0.1 eV. The transitions between bands are smeared by 0.1 eV, and their lifetimes, which would smooth peaks and dips, are left out.", "A reflectance is a flat surface's at normal incidence, and the colour is that of its mirror reflection in daylight. They and ε are means over polarisations. The film is free-standing and has that mean ε, and the sunlight is AM1.5G. The sphere is far smaller than the wavelength, and a value for a range is a mean over photon energy.", "r²SCAN puts the filled d bands of Cu too high, so any transitions from them begin too low, in a true metal by some tenths of an eV. r²SCAN misplaces the f levels of La, so the transitions from or to them are unreliable.", "The lowest plasmon is taken as the first energy at which ε₁ rises through zero with an ε₂ under 2, or under 5 if that zero is sharp. The strongest peak of energy loss can lie far higher. Over 8 eV ε₁ often grazes zero, so the plasmon can be many eV wide, and another zero could have counted. Its energy hasn't been tested against measurement."], "caution": "The crystal's structure or ground state is in some doubt; see the notes after the results.", "structure": {"cell": {"a": 4.414, "b": 6.796, "c": 14.53}, "sites": [["La", "2a", 0, 0, 0], ["La", "4j", 0.5, 0, 0.3636], ["Cu", "8l", 0, 0.3191, 0.338], ["Ge", "4h", 0, 0.1843, 0.5], ["Ge", "4i", 0, 0, 0.2157]], "relaxed_in": "r²SCAN", "starting_structure": "a calculated one from the Alexandria database"}, "values": {"unscreened_plasma_energy_of_free_electrons_eV": 2.75, "least_unscreened_plasma_energy_over_polarisations_eV": 2.37, "polarisation_of_plasmon_and_onset": "along a", "lowest_plasmon_eV": 14.23, "interband_onset_eV": null, "reflectance_percent": {"450 nm": 50, "550 nm": 48, "633 nm": 47, "650 nm": 47}, "permittivity_at_633_nm": {"ε1": 9.0, "ε2": 18}, "interband_ε2": {"0.5 eV": 21, "0.75 eV": 12, "1 eV": 12, "1.25 eV": 20, "1.5 eV": 22, "2 eV": 18, "3 eV": 17, "5 eV": 9.7}, "colour_CIELAB": {"L*": 75, "a*": 0, "b*": -2, "C*": 2}, "sunlight_absorbed_by_an_opaque_piece_percent": 51, "daylight_through_a_10_nm_film_percent": 23, "width_of_hyperbolic_range_eV": 0.0, "absorption_of_a_small_sphere_in_water_um2_per_um3": {"400 to 700 nm": 11, "700 to 1350 nm": 4.3}, "mean_interband_ε2_from_800_to_2500_nm": 16}, "ground_state": {"method": "r²SCAN", "program": "dft", "energy_above_hull_meV_per_atom": 49, "magnetic_order": "none"}, "notes_on_the_results": {"notes": ["The free electrons' plasma energy is 2.75 eV (3.4 along a, 2.4 along b and 2.4 along c). The plasmon is given for light polarised along a, where the crystal conducts best. That polarisation's ε₁ first rises through zero at 0.82 eV, but with an ε₂ of 14 that is too damped to count as a plasmon. The lowest zero that is sharp, or has little loss, is the plasmon at 14.23 eV.", "Up to 8 eV, the mean ε₂ of the transitions between bands has a local peak of 24 at 1.4 eV. For light polarised along a, the ε₂ of the transitions between bands is already over 1 at 0.3 eV, the lowest energy that is looked at, so no onset is given. A clear window, in which it stays under 1 just above the plasmon, is looked for only where the plasmon lies under 5 eV.", "At 633 nm, depending on the polarisation, it reflects 48% along a, 45% along b and 48% along c, a contrast of 3 points.", "The absorption of a small sphere of it in water has no strong, clear peak between 0.5 and 5 eV, but rises to 52 μm² per μm³ by 5 eV. The sphere's plasmon needs ε₁ near −3.5 and a small ε₂.", "From 3.12 eV to 3.67 eV, ε₁ is negative for one polarisation and positive for another, and that is the widest of several such stretches. But to count as hyperbolic it has to be larger in size than ε₂ in both, and no such range is 0.05 eV wide. Within that stretch it comes nearest at 3.32 eV, where ε is −1.4 + 14i along a, −3.0 + 17i along b and 1.9 + 14i along c.", "The remaining notes are on the crystal's structure and ground state.", "The crystal lies 49 meV per atom above another structure of this formula, one from OQMD in space group Immm too but with its atoms arranged differently."]}, "run_times": {"this_property": ["r²SCAN single point with independent-particle optics (11 atoms, 320 k-points, 160-point k-mesh for the optics, 182 bands, k·p interpolation between the k-points): 3.2 min on 4 vCPUs (Intel Xeon)."]}}